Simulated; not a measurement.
{"formula": "C11H9N3O", "space_group": "P-1", "property": "spin–orbit splittings at the band edges", "method": {"name": "r²SCAN with spin–orbit coupling", "program": "dft", "known_error": "In our tests on 11 semiconductors with no atom heavier than tellurium, r²SCAN's split-off energies were typically 5% under the measured ones (in Carrier and Wei, arXiv:cond-mat/0403409), while its gaps are usually too narrow, and its spin splittings have had only one test against measurement (Sakano et al., arXiv:1205.3005)."}, "notes": ["The bands, and so the gap, were made self-consistent with spin–orbit coupling, with no atom moved.", "The crystal has an inversion, which with time reversal keeps every level twofold, so no band's spins are split.", "Coordinates of k are in the reciprocal axes of the conventional cell.", "The remaining notes are on the crystal's structure and ground state.", "In a crystal of molecules, the gap in r²SCAN+rVV10 was typically 35 to 45% narrower than by G₀W₀ in our tests."], "values": {"r²SCAN_gap_without_the_coupling_eV": 2.71, "r²SCAN_gap_with_the_coupling_eV": 2.71, "valence_top_at": "near k = (0.04, −0.46, 0.04)", "conduction_bottom_at": "near k = (0.29, 0.58, −0.21)", "valence_spin_splitting_meV": 0, "valence_spin_splitting_coefficient_α_eV_Å": 0, "conduction_spin_splitting_meV": 0, "conduction_spin_splitting_coefficient_α_eV_Å": 0}, "structure": {"cell": {"a": 5.904, "b": 7.342, "c": 10.957, "alpha": 82.64, "beta": 85.72, "gamma": 68.16}, "sites": [["C", "2i", 0.0065, 0.1309, 0.1526], ["C", "2i", 0.0098, 0.6119, 0.1827], ["C", "2i", 0.0732, 0.815, 0.7302], ["C", "2i", 0.097, 0.176, 0.3548], ["C", "2i", 0.1898, 0.7219, 0.4677], ["C", "2i", 0.1959, 0.6647, 0.341], ["C", "2i", 0.2297, 0.5601, 0.115], ["C", "2i", 0.2525, 0.0661, 0.1187], ["C", "2i", 0.3454, 0.1096, 0.3212], ["C", "2i", 0.4215, 0.0548, 0.2042], ["C", "2i", 0.4152, 0.6145, 0.2728], ["H", "2i", 0.1276, 0.8579, 0.9133], ["H", "2i", 0.1544, 0.3899, 0.8549], ["H", "2i", 0.1658, 0.2408, 0.5233], ["H", "2i", 0.2647, 0.7638, 0.7052], ["H", "2i", 0.244, 0.5168, 0.0228], ["H", "2i", 0.312, 0.0226, 0.0273], ["H", "2i", 0.3848, 0.9995, 0.8187], ["H", "2i", 0.4233, 0.3824, 0.6878], ["H", "2i", 0.4767, 0.1025, 0.3873], ["O", "2i", 0.3735, 0.7273, 0.5102], ["N", "2i", -0.0077, 0.6642, 0.296], ["N", "2i", 0.0319, 0.2335, 0.4733], ["N", "2i", 0.4329, 0.5621, 0.1595]], "relaxed_in": "r²SCAN+rVV10", "starting_structure": "a measured one from the Crystallography Open Database"}, "ground_state": {"method": "r²SCAN+rVV10", "program": "dft", "energy_above_hull_meV_per_atom": 221, "magnetic_order": "none"}, "notes_on_the_results": {"notes": ["Without the coupling, neither edge is a threefold level that lies clear of the other bands, so no split-off energy is given."]}, "run_times": {"this_property": ["r²SCAN single point, 2 runs (48 atoms): 6 s (24 k-points) and 17 s (105 k-points) on 16 vCPUs (AMD EPYC).", "r²SCAN single point with band energies, 2 runs (48 atoms, 24 k-points): 11 s (bands at 38 k-points) and 17 s (bands at 87 k-points) on 16 vCPUs (AMD EPYC).", "r²SCAN+SOC single point with band energies (48 atoms, 24 k-points, with a search for the band edges over many further k-points): 20 s on 16 vCPUs (AMD EPYC).", "Together these used 19 vCPU-minutes."]}}